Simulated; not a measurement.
{"fragment": "CO", "formula": "CO", "covered_by": "O*, 6 in the cell, or 5.8 a nm²", "face": "Ir(111)", "about": "Part of a network of reactions for the thermal atomic layer deposition of Ir on itself. The slab was cut from the crystal at rev-vdW-DF2's lattice (a = 3.859 Å), and is 11.1 Å thick, with its lowest 67% of atoms held. In rev-vdW-DF2's tests of this slab with Cl, CO and an adatom, a finer k-mesh than the energies' moved an energy of adsorption by up to 0.02 eV (1.0%), a wider cell (where the site was the same) by 0.05 eV (2.3%), and more held layers by 0.06 eV (2.9%), where the percentages are of those energies' mean size.", "method": "Plane-wave PAW DFT in our DFT code. rev-vdW-DF2 made the structures and vibrations, from starts that learned potentials proposed, and r²SCAN+rVV10, optB88-vdW and RPBE are single points on those structures. optB88-vdW is close kin to rev-vdW-DF2, so their agreement shows little. RPBE has no dispersion, so it binds large fragments too weakly, to the slab and to each other. A star marks what is adsorbed. Energies are electronic, with no zero-point energy unless they say so. PET-MAD ran with D3 dispersion. The slab is Ir96, with its lowest 64 atoms held, in a cell of 1.03 nm² by 27.5 Å, with a dipole correction. Its k-mesh is 2×2 shifted for structures and 3×3 shifted for energies, which are extrapolated from a Gaussian smearing of 0.2 eV. Each energy had a search for lower electronic states. rev-vdW-DF2's also tested for a magnet, and the other methods have spin only where it found one. In a bond or a structure the slab's atoms are marked (s) and the layer's (l), and z is from the slab's highest atom under the layer alone. Atoms count as bonded within 1.22 times the sum of their covalent radii plus 0.1 Å, and hollows of different stacking aren't told apart. Wavenumbers are with the slab held still, so by the reduced mass the stretch of a bond to one of its atoms is too low, by up to about half where that atom is much the lighter. The layer is held still too, so the stretch of a heavy atom's bond to one of its light atoms can be several times too low. The layer's copies are spectators, and whatever the equation names is added to them. Every structure has that same count, which stay whole on the slab but are arranged anew, and its energy is taken against the layer alone, as its own search arranged it, which needn't be the lowest way. What is added can squeeze the spectators into the rest of a small cell, which can cost more than on a wide face at this coverage. Only a metal atom that is added, bare or in a complex, may bond to spectators, and not if one of its ligands is their like. Any other bond to one counts as another species, and so as another step. Whether such a layer would form, or last at a process's temperature, isn't tested here.", "the_layer_alone_in_rev-vdW-DF2": {"copies_by_their_bonds": {"O to 3 Ir": 6}}, "known_errors": ["Against 9 binding energies of H, O and small molecules on Ru, Rh and Ir, derived from measurements, the mean absolute error was 0.33 eV (29% of the mean size) in rev-vdW-DF2, 0.49 (43%) in r²SCAN+rVV10, 0.33 (29%) in optB88-vdW and 0.29 (25%) in RPBE. In rev-vdW-DF2, all of them were too strong. RPBE's error is mostly that of NH₃ and two alkanes, which it binds too weakly or not at all. In rev-vdW-DF2, 7 differences between them of over 0.2 eV (0.61 on average) were 25% off, and 100% had the right sign. So rev-vdW-DF2 missed our pass mark (0.2 eV and 25%, with differences under 50% off and 85% right in sign). Trends between faces are barely tested. No measured case had a halogen, a precursor or a large ligand, or was on Mo or a compound.", "That check is of clean faces. Among spectators only two values were checked, water's binding among O on Ru and CO's barrier to burning among O on Rh (with 0.44 of a layer, against the measured 0.5), and the mean absolute error was 0.18 eV (20% of the mean size) in rev-vdW-DF2, 0.33 (37%) in r²SCAN+rVV10, 0.18 (21%) in optB88-vdW and 0.27 (30%) in RPBE. These are too few for a pass.", "A lower arrangement may exist. A fragment that is no step's reactant has seldom had such a start.", "Of 161 random states and tops on covered faces, a search twice as long from another seed found one lower by over 0.1 eV for 29 (18%), by 1.12 eV at most, and only a higher one for 25. It found one for 1 of the 2 that had none.", "In 14 random cases with no spin in the narrower cells, VASP's r²SCAN+rVV10 gave the saddles' heights over their two ends within 0.008 eV of this program's on average (1.0% of their mean size), and 0.04 eV at worst."], "search": "The learned potential PET-MAD relaxed 56 starts, and then 32 changes to the lowest. Another learned potential relaxed the lowest again. DFT relaxed 3 of the proposed structures.", "reaction": "CO(g) → CO*", "its_energy_eV": {"covered": {"rev-vdW-DF2": -2.12, "r²SCAN+rVV10": -2.36, "optB88-vdW": -2.07, "RPBE": -1.66, "range": "0.70 eV, 34% of their mean size (0.29 eV without RPBE)", "signs": "agree"}, "clean": {"rev-vdW-DF2": -2.18, "r²SCAN+rVV10": -2.43, "optB88-vdW": -2.13, "RPBE": -1.8}}, "rise_from_the_clean_face_eV": {"rev-vdW-DF2": 0.06, "r²SCAN+rVV10": 0.06, "optB88-vdW": 0.06, "RPBE": 0.14, "range": "0.08 eV, of values near zero (0.00 eV without RPBE)", "signs": "agree"}, "in_rev-vdW-DF2": {"bonded": "C to 1 Ir", "bonded_on_the_clean_face": "C to 1 Ir", "bonds_to_the_slab_Å": {"C1–Ir(s)": [1.86]}, "own_bonds_Å": {"C1–O2": 1.15}, "bader_charge_e": -0.06, "bader_charges_e": {"C1": 1.0, "O2": -1.06}, "work_function_eV": {"the_layer_alone": 6.13, "with_it": 6.16}, "wavenumbers_cm-1": "70 72 452 460 481 2027", "to_the_nearest_spectators_Å": ["C1–O(l) 3.14", "C1–O(l) 3.15", "C1–O(l) 3.34"], "structure_Å": "C1 0.00 0.00 1.92; O2 -0.01 -0.01 3.07; Ir(s) 0.04 0.03 0.07; O(l) 0.02 -3.07 1.22; O(l) -2.65 1.56 1.22; O(l) 2.83 1.63 1.21"}, "run_times": ["a search for a fragment's layers with the learned potential PET-MAD (114 atoms): 1,346 s on 16 vCPUs (AMD EPYC).", "anneals by molecular dynamics, and relaxations with a learned potential, and not DFT (102 atoms): 136 s on one shared H100.", "relaxations with a learned potential, and not DFT, 2 runs (102 to 104 atoms): 1 to 2 s each on one shared H100.", "rev-vdW-DF2 relaxation of a slab in our DFT code, 7 runs (102 to 104 atoms): 75 to 114 s each on 16 vCPUs (AMD EPYC).", "rev-vdW-DF2 single point on a slab in our DFT code, with a search for lower electronic states, 3 runs (102 to 104 atoms): 43 to 570 s each on 16 vCPUs (AMD EPYC).", "a search for a fragment's poses with the learned potential PET-MAD (98 atoms): 158 s on 16 vCPUs (AMD EPYC).", "a search for a fragment's poses among spectators with the learned potential PET-MAD (104 atoms): 214 s on 16 vCPUs (AMD EPYC).", "r²SCAN+rVV10 single point on a slab in our DFT code, with a search for lower electronic states, 2 runs (102 to 104 atoms): 228 to 229 s each on 16 vCPUs (AMD EPYC).", "optB88-vdW single point on a slab in our DFT code, with a search for lower electronic states, 2 runs (102 to 104 atoms): 60 to 78 s each on 16 vCPUs (AMD EPYC).", "RPBE single point on a slab in our DFT code, with a search for lower electronic states, 2 runs (102 to 104 atoms): 49 to 61 s each on 16 vCPUs (AMD EPYC).", "rev-vdW-DF2 force constants of an adsorbate by finite differences in our DFT code (104 atoms): 268 s on 16 vCPUs (AMD EPYC)."]}